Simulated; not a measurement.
{"formula": "CuAsTe2", "space_group": "Pnma", "property": "one free layer's structure and bands, and the energy to peel it off the crystal", "method": {"name": "r²SCAN+rVV10", "program": "dft", "known_error": "In our tests its exfoliation energies lay within the wide scatter of measurements for three crystals and 35% under the one measurement for a fourth, and of gapless layers only graphene has been compared, whose work function it put 0.3 eV too low."}, "notes": ["The layer's values leave out spin–orbit coupling.", "The layer was relaxed with about 14 Å of vacuum between its images, keeping its symmetry, and wasn't tested for distortions or unstable vibrations. Its cell is converged to about 0.3% by its stress, with any steps made between relaxations in fixed cells.", "The space group and the ground state are the bulk crystal's, as are the sizes of the errors in the later notes, though their warnings about the method hold for the layer too.", "The remaining notes are on the crystal's structure and ground state.", "r²SCAN+rVV10 puts Cu's and Ag's filled d levels too high, so such a compound's gap is typically 0.6 to 1.1 eV too narrow, and can close."], "caution": "Some of these results are doubtful; see the notes after them.", "values": {"exfoliation_energy_meV_per_Å2": 35.5, "exfoliation_energy_meV_per_atom": 121, "layer_band_gap_eV": 0.0, "layer_states_at_fermi_level_per_eV_per_atom": 0.15, "layer_band_overlap_eV": 0.03, "layer_work_function_eV": 4.61, "layer_magnetic_order": "none", "layer_thickness_between_outermost_nuclei_Å": 5.47, "layer_strain_when_freed_percent": {"least": -1.5, "greatest": 0.9}, "layer_spacing_in_the_crystal_Å": 7.77, "shortest_contact_between_layers_Å": 3.28}, "structure": {"free_layer": {"layer_group_in_its_standard_setting": "pm2_1b", "cell": {"a": 4.066, "b": 6.697, "gamma": 90.0}, "columns": ["element", "x", "y", "height_Å"], "atoms": [["As", 0.0, 0.4982, -2.736], ["As", 0.0, 0.9982, 2.736], ["Cu", 0.5, 0.9947, -1.269], ["Cu", 0.5, 0.4946, 1.269], ["Te", 0.0, 0.1159, -2.511], ["Te", 0.5, 0.6187, -1.119], ["Te", 0.5, 0.1187, 1.119], ["Te", 0.0, 0.6159, 2.511]], "relaxed_in": "r²SCAN+rVV10"}, "bulk_crystal": {"cell": {"a": 6.639, "b": 4.127, "c": 15.531}, "sites": [["As", "4c", 0.2468, 0.25, 0.0653], ["Cu", "4c", 0.2441, 0.25, 0.8283], ["Te", "4c", 0.1384, 0.25, 0.4083], ["Te", "4c", 0.3631, 0.25, 0.6727]], "relaxed_in": "r²SCAN+rVV10", "starting_structure": "a guess, made by putting other elements into a structure that a learned potential had relaxed, and scaling its cell"}}, "ground_state": {"method": "r²SCAN+rVV10", "program": "dft", "energy_above_hull_meV_per_atom": 39, "magnetic_order": "none"}, "notes_on_the_results": {"notes": ["The layer's bands overlap only slightly, and the method makes gaps too narrow, so the real layer may have one.", "The shortest contact between the crystal's layers is As–Te, which may be partly a chemical bond, unlike those in the van der Waals crystals of our tests.", "The remaining notes are on the crystal's structure and ground state.", "The ground state's band edges weren't searched for again with spin–orbit coupling, so its gap with that may be too wide."]}, "run_times": {"this_property": ["r²SCAN+rVV10 single point, 9 runs (16 atoms, 120 k-points): 14 to 55 s each on 16 vCPUs (Intel Xeon), summing to 3.9 min.", "r²SCAN+rVV10 single point, 4 runs (8 atoms, cell with vacuum): from 25 s (126 k-points) to 36 s (40 k-points) on 4 vCPUs, summing to 2.0 min.", "r²SCAN+rVV10 relaxation in a fixed cell, 6 runs (8 atoms, 40 k-points, cell with vacuum): from 11 s (4 steps) to 14 s (5 steps) on 16 vCPUs (Intel Xeon), summing to 77 s.", "r²SCAN+rVV10 single point with band energies, 3 runs (8 atoms, 126 k-points, cell with vacuum): from 19 s (bands at 38 k-points) to 73 s (bands at 35 k-points) on 16 vCPUs (Intel Xeon), summing to 1.9 min.", "Together these used 2.0 vCPU-hours."]}}